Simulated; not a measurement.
{"step": "Ru(C2H5)Cp(CO)2* + O* → Ru(CH3CH)Cp(CO)2* + OH*", "covered_by": "O*, 8 in the cell, or 5.0 a nm²", "abbreviations": {"Cp": "cyclopentadienyl, C5H5"}, "face": "Ru(0001)", "about": "Part of a network of reactions for the thermal atomic layer deposition of Ru on itself. The slab was cut from the crystal at rev-vdW-DF2's lattice (a = 2.711, c = 4.276 Å), and is 6.4 Å thick, with its lowest 50% of atoms held. In rev-vdW-DF2's tests of this slab with Cl, CO and an adatom, a finer k-mesh than the energies' moved an energy of adsorption by up to 0.01 eV (0.5%), a wider cell (where the site was the same) by 0.01 eV (0.6%), and more held layers by 0.07 eV (3.3%), where the percentages are of those energies' mean size.", "method": "Plane-wave PAW DFT in our DFT code. rev-vdW-DF2 made the structures and vibrations, from starts that learned potentials proposed, and r²SCAN+rVV10, optB88-vdW and RPBE are single points on those structures. optB88-vdW is close kin to rev-vdW-DF2, so their agreement shows little. RPBE has no dispersion, so it binds large fragments too weakly, to the slab and to each other. A star marks what is adsorbed. Energies are electronic, with no zero-point energy unless they say so. PET-MAD ran with D3 dispersion. The slab is Ru100, with its lowest 50 atoms held, in a cell of 1.59 nm² by 25 Å, with a dipole correction. Its k-mesh is 2×2 shifted for structures and 3×3 shifted for energies, which are extrapolated from a Gaussian smearing of 0.2 eV. Each energy had a search for lower electronic states. rev-vdW-DF2's also tested for a magnet, and the other methods have spin only where it found one. In a bond or a structure the slab's atoms are marked (s) and the layer's (l), and z is from the slab's highest atom under the layer alone. Atoms count as bonded within 1.22 times the sum of their covalent radii plus 0.1 Å, and hollows of different stacking aren't told apart. Wavenumbers are with the slab held still, so by the reduced mass the stretch of a bond to one of its atoms is too low, by up to about half where that atom is much the lighter. The layer is held still too, so the stretch of a heavy atom's bond to one of its light atoms can be several times too low. The layer's copies are spectators, and whatever the equation names is added to them. Every structure has that same count, which stay whole on the slab but are arranged anew, and its energy is taken against the layer alone, as its own search arranged it, which needn't be the lowest way. What is added can squeeze the spectators into the rest of a small cell, which can cost more than on a wide face at this coverage. Only a metal atom that is added, bare or in a complex, may bond to spectators, and not if one of its ligands is their like. Any other bond to one counts as another species, and so as another step. Whether such a layer would form, or last at a process's temperature, isn't tested here. Each reactant and product is at its lowest found, in a cell of its own with the whole layer. But Ru(C2H5)Cp(CO)2* was sought by landing the free molecule, so a lower form may lie behind a barrier. A path may pass through such a form, and the values still count from the given one.", "the_layer_alone_in_rev-vdW-DF2": {"copies_by_their_bonds": {"O to 3 Ru": 8}}, "search": "The learned potential PET-MAD began 18 scans and 40 guesses with the bonds half made, tried tops in 64 further arrangements of the spectators, and refined the lowest. DFT tried 2 of its lowest paths, and a lower one may exist. Moves between sites, of the spectators too, are taken to be faster than the step.", "known_errors": ["Against 15 barriers of small molecules on Ru, Rh, Ir and NiAl, derived from measurements (three are those of functionals that match molecular beams, one of them RPBE), the mean absolute error was 0.41 eV (46% of the mean size) in rev-vdW-DF2, 0.50 (55%) in r²SCAN+rVV10, 0.35 (39%) in optB88-vdW and 0.16 (18%) in RPBE. On average rev-vdW-DF2 put the 7 from the gas 0.56 eV (77%) too low, the 5 splittings on the surface 0.29 eV (31%) too low and the 3 recombinations 0.28 eV (22%) too high. In rev-vdW-DF2, 29 differences between them of over 0.2 eV (0.87 on average) were 58% off, and 86% had the right sign. So rev-vdW-DF2 missed our pass mark (0.2 eV and 25%, with differences under 50% off and 85% right in sign). RPBE met it. Trends between faces are barely tested. No measured case had a halogen, a precursor or a large ligand, or was on Mo or a silicide.", "In all 26 whole reactions that were checked against tabulated enthalpies (of metal halides, carbonyls and RuO₄), all four methods put the way from the gaseous precursor to the film too far uphill, by a mean 1.6 to 1.9 eV a molecule (47% to 57% of the mean size). Their spread doesn't show this error, and how it's shared among the steps is unknown.", "That check is of clean faces. Among spectators only two values were checked, water's binding among O on Ru and CO's barrier to burning among O on Rh (with 0.44 of a layer, against the measured 0.5), and the mean absolute error was 0.18 eV (20% of the mean size) in rev-vdW-DF2, 0.33 (37%) in r²SCAN+rVV10, 0.18 (21%) in optB88-vdW and 0.27 (30%) in RPBE. These are too few for a pass.", "A lower arrangement may exist. A fragment that is no step's reactant has seldom had such a start.", "Of 161 random states and tops on covered faces, a search twice as long from another seed found one lower by over 0.1 eV for 29 (18%), by 1.12 eV at most, and only a higher one for 25. It found one for 1 of the 2 that had none.", "In 14 random cases with no spin in the narrower cells, VASP's r²SCAN+rVV10 gave the saddles' heights over their two ends within 0.008 eV of this program's on average (1.0% of their mean size), and 0.04 eV at worst."], "outcome": "The top is a saddle that was converged on DFT's forces, with a negative curvature along its mode. DFT relaxations from its two sides gave the structures before and after it. Those could stop at 0.05 eV/Å, so either may be a shelf and no true minimum.", "top_above_the_reactants_eV": {"covered": {"rev-vdW-DF2": 1.15, "r²SCAN+rVV10": 1.23, "optB88-vdW": 1.27, "RPBE": 1.32, "range": "0.17 eV, 14% of their mean size (0.12 eV without RPBE)"}, "clean": {"rev-vdW-DF2": 1.31, "r²SCAN+rVV10": 1.41, "optB88-vdW": 1.37, "RPBE": 1.48}}, "rise_of_the_top_from_the_clean_face_eV": {"rev-vdW-DF2": 0.95, "r²SCAN+rVV10": 1.05, "optB88-vdW": 0.96, "RPBE": 1.08, "range": "0.13 eV, 13% of their mean size (0.10 eV without RPBE)", "signs": "agree"}, "rates": {"about": "By transition-state theory, at kT/h over the highest in free energy of the top and the two sides, with no tunnelling, diffusion or count of equivalent paths. Where two fragments meet, a constant is per site, and is to be multiplied by both coverages. The adsorbate's atoms vibrate harmonically on a rigid slab, with imaginary modes and those under 50 cm⁻¹ raised to that, which understates the entropy of what is loosely bound. They leave out the layer's own vibrations and the entropy of its arrangements. The products apart have no energy here, so no rise to them is counted.", "°C": [200, 300, 400], "forward": {"rev-vdW-DF2_zero_point_change_to_the_top_eV": -0.2, "rev-vdW-DF2_prefactor_over_the_top_at_300_°C_per_s": "2.5e+12", "log10_rate_constant_per_s": {"rev-vdW-DF2": [2.2, 4.0, 5.3], "r²SCAN+rVV10": [1.4, 3.4, 4.8], "optB88-vdW": [1.0, 3.0, 4.5], "RPBE": [0.5, 2.6, 4.1], "range": [1.7, 1.4, 1.2], "range_without_RPBE": [1.2, 1.0, 0.8]}}}, "in_rev-vdW-DF2": {"apart": {"Ru(C2H5)Cp(CO)2*": "Ru to 3 Ru; C to 3 Ru; O to 1 Ru; C to 1 Ru", "O*": "O to 3 Ru"}, "along_the_path": {"before": {"eV_against_the_top_on_the_structures_mesh": -0.77, "parting_C2–H4_Å": 1.1, "forming_H4–O23_Å": 2.79, "bonded": "Ru to 3 Ru; C to 3 Ru; O to 1 Ru (×2); C to 1 Ru; O to 3 Ru"}, "top": {"eV_against_the_top_on_the_structures_mesh": 0.0, "parting_C2–H4_Å": 1.47, "forming_H4–O23_Å": 1.34, "bonded": "Ru to 3 Ru; C to 1 Ru (×2); C to 3 Ru; O to 1 Ru; O to 3 Ru"}, "after": {"eV_against_the_top_on_the_structures_mesh": -0.93, "parting_C2–H4_Å": 3.76, "forming_H4–O23_Å": 0.98, "bonded": "Ru to 3 Ru; C to 1 Ru (×2); C to 3 Ru; O to 1 Ru; O to 2 Ru"}}, "at_the_top": {"bonds_to_the_slab_Å": {"Ru1–Ru(s)": [2.71, 2.74, 2.88], "C2–Ru(s)": [2.18], "C19–Ru(s)": [2.06, 2.15, 2.16], "O20–Ru(s)": [2.18], "C21–Ru(s)": [1.95], "O23–Ru(s)": [2.08, 2.1, 2.29]}, "own_bonds_Å": {"Ru1–C2": 2.2, "C2–C5": 1.52, "Ru1–C9": 2.28, "Ru1–C11": 2.27, "C9–C11": 1.44, "Ru1–C13": 2.23, "C11–C13": 1.42, "Ru1–C15": 2.22, "C13–C15": 1.44, "Ru1–C17": 2.27, "C9–C17": 1.42, "C15–C17": 1.43, "Ru1–C19": 2.11, "C19–O20": 1.26, "Ru1–C21": 2.08, "C21–O22": 1.22}, "bader_charge_e": -1.33, "bader_charges_e": {"Ru1": 0.68, "C2": -0.37, "C5": 0.02, "C9": -0.08, "C11": -0.09, "C13": -0.09, "C15": -0.09, "C17": -0.07, "C19": 0.32, "O20": -1.04, "C21": 0.59, "O22": -1.1, "O23": -0.92}, "work_function_eV": {"the_layer_alone": 5.69, "with_it": 4.7}, "wavenumbers_cm-1": "1437i 53 60 79 89 117 139 145 160 187 209 222 234 274 285 296 307 319 333 342 356 365 394 403 411 456 507 514 558 570 577 738 808 816 822 838 862 889 921 923 960 988 996 1003 1028 1045 1050 1107 1177 1246 1250 1336 1346 1351 1354 1394 1402 1414 1418 1558 2889 2934 2954 2972 3133 3140 3146 3151 3160", "to_the_nearest_spectators_Å": ["H14–O(l) 2.39", "H12–O(l) 3.42", "H6–O(l) 3.55"], "structure_Å": "Ru1 0.00 0.00 2.32; C2 0.28 -2.18 2.40; H3 -0.57 -2.47 3.04; H4 -0.09 -3.38 1.64; C5 1.59 -2.66 3.00; H6 1.61 -3.76 3.07; H7 1.72 -2.27 4.03; H8 2.48 -2.36 2.43; C9 -1.46 0.62 3.96; H10 -2.52 0.36 3.91; C11 -0.86 1.80 3.40; H12 -1.39 2.60 2.89; C13 0.54 1.73 3.63; H14 1.27 2.47 3.30; C15 0.81 0.50 4.32; H16 1.80 0.16 4.64; C17 -0.43 -0.17 4.54; H18 -0.57 -1.13 5.03; C19 -1.69 -0.88 1.41; O20 -2.63 -1.45 2.03; C21 1.97 0.18 1.67; O22 3.07 0.25 2.17; O23 -0.19 -4.69 1.42; Ru(s) -0.12 -1.83 0.29; Ru(s) -1.56 0.61 -0.02; Ru(s) 1.17 0.53 -0.07; Ru(s) -2.94 -1.79 -0.10; Ru(s) -0.17 -6.41 -0.11; Ru(s) -1.48 -4.16 -0.12; Ru(s) 1.11 -4.16 -0.14; O(l) 1.08 3.62 1.21; O(l) -4.16 3.66 1.18; O(l) 3.95 -5.61 1.15"}}, "notes": ["Some of the clean face's values are from a cell of another width."], "run_times": ["a search for a fragment's layers with the learned potential PET-MAD (137 atoms): 3,325 s on 16 vCPUs (AMD EPYC).", "anneals by molecular dynamics, and relaxations with a learned potential, and not DFT (108 atoms): 91 s on one shared H100.", "relaxations with a learned potential, and not DFT (108 atoms): 1 s on one shared H100.", "rev-vdW-DF2 relaxation of a slab in our DFT code, 4 runs (108 atoms): 76 to 169 s each on 16 vCPUs (AMD EPYC).", "rev-vdW-DF2 single point on a slab in our DFT code, with a search for lower electronic states, 4 runs (108 to 131 atoms): 48 to 1,798 s each on 16 vCPUs (AMD EPYC, Intel Xeon).", "a search for a fragment's poses with the learned potential PET-MAD (122 atoms): 853 s on 16 vCPUs (AMD EPYC).", "a search for a step's saddles with the learned potential PET-MAD, 2 runs (123 to 131 atoms): 1,358 to 2,051 s each on 16 vCPUs (AMD EPYC, Intel Xeon).", "a search for a fragment's poses among spectators with the learned potential PET-MAD (130 atoms): 1,267 s on 16 vCPUs (AMD EPYC).", "rev-vdW-DF2 search for a saddle and its ends in our DFT code, with the learned potential PET-MAD choosing the steps (131 atoms): 6,829 s on 16 vCPUs (Intel Xeon).", "r²SCAN+rVV10 single point on a slab in our DFT code, with a search for lower electronic states, 2 runs (108 to 131 atoms): 403 to 735 s each on 16 vCPUs (AMD EPYC, Intel Xeon).", "optB88-vdW single point on a slab in our DFT code, with a search for lower electronic states, 2 runs (108 to 131 atoms): 111 to 211 s each on 16 vCPUs (AMD EPYC).", "RPBE single point on a slab in our DFT code, with a search for lower electronic states, 2 runs (108 to 131 atoms): 74 to 78 s each on 16 vCPUs (AMD EPYC).", "rev-vdW-DF2 force constants of an adsorbate by finite differences in our DFT code, 4 runs (131 atoms): 1,174 to 3,131 s each on 16 vCPUs (AMD EPYC, Intel Xeon)."]}